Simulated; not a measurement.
{"formula": "GaS", "space_group": "P6_3/mmc", "property": "the gap in a hybrid made for molecules, with unscreened exchange at long range", "method": {"name": "a long-range corrected hybrid, starting from the crystal as relaxed in r²SCAN+rVV10", "program": "dft", "settings": {"hybrid": "LC-wPBE"}, "run_in": "LC-ωPBE", "as_run": ["The DFT code calculated the crystal as relaxed in r²SCAN+rVV10, with no atom moved, in LC-ωPBE, which has no exact exchange at short range and 100% at long range, on PBE."], "in_general": "CAM-B3LYP (Yanai et al., 2004) and LC-ωPBE (Vydrov and Scuseria, 2006) lack a crystal's screening. Spin–orbit coupling and zero-point motion are left out. Allowing for those, in our tests CAM-B3LYP's gaps were 1 to 3 eV too wide in semiconductors and main-group oxides, and LC-ωPBE's 4 to 5, reaching 5 and 7 with partly filled d shells. CAM-B3LYP was within about 1 eV in alkali halides and alkaline-earth fluorides. The DFT code gives the levels and the moments. Our own scripts find the band edges, taking levels between the k-mesh's points from a like hybrid of shorter range."}, "notes": ["The DFT code calculated the crystal as relaxed in r²SCAN+rVV10, with no atom moved, in LC-ωPBE, which has no exact exchange at short range and 100% at long range, on PBE."], "values": {"band_gap_by_LC-ωPBE_in_eV": 6.88}, "structure": {"cell": {"a": 3.579, "c": 15.565}, "sites": [["Ga", "4f", "1/3", "2/3", 0.1717], ["S", "4f", "1/3", "2/3", 0.6029]], "relaxed_in": "r²SCAN+rVV10", "starting_structure": "a measured one from the Crystallography Open Database"}, "notes_on_the_results": {"notes": ["Band gap (LC-ωPBE): 6.88 eV, indirect, from Γ to M. The least direct gap is 7.61 eV, at Γ. r²SCAN+rVV10's own gap is 1.86 eV, and its least direct gap is 2.24 eV."]}, "run_times": {"this_calculation": ["LC-ωPBE single point (8 atoms, 98 k-points): 18 s on 16 vCPUs (Intel Xeon).", "The DFT code, double-range-separated hybrid single point with band energies (8 atoms, 98 k-points, bands at 4 k-points): 52 s on 16 vCPUs (Intel Xeon).", "Together these used 19 vCPU-minutes."]}}